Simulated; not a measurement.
{"formula": "Rb2HgI2Cl2", "space_group": "P2_1/m", "property": "electric field gradients and quadrupole couplings", "method": {"name": "r²SCAN+rVV10", "program": "dft", "known_error": "These runs use's own PAW data, which differ from the ground state's."}, "notes": ["The gradients are for atoms at rest. Vzz is the tensor's principal value of largest size. A coupling is the size of eQVzz/h, for the isotope's tabulated quadrupole moment Q (Stone, IAEA, INDC(NDS)-0833, 2021). A site's number counts its element's sites in the structure's order.", "Spin–orbit coupling is left out, which can move the gradients at and beside Hg and I. In our tests it moved some heavy elements' by next to nothing, and Bi's in Bi₂Se₃ by over half.", "We haven't compared a gradient at Hg with measurement, so the known error doesn't cover it.", "The remaining notes are on the crystal's structure and ground state.", "The gap of a halide in r²SCAN+rVV10 is typically 25 to 35% too narrow, by our tests.", "With spin–orbit coupling a gap in r²SCAN+rVV10 is usually too narrow, so it needn't be nearer the real one than the gap without."], "caution": "Some of these results are doubtful; see the notes after them.", "structure": {"cell": {"a": 7.698, "b": 7.398, "c": 9.32, "beta": 107.32}, "sites": [["Rb", "2e", 0.1733, 0.25, 0.0379], ["Rb", "2e", 0.1973, 0.25, 0.5556], ["Hg", "2e", 0.7264, 0.25, 0.6785], ["I", "2e", 0.5857, 0.25, 0.3746], ["I", "2e", 0.6072, 0.25, 0.9248], ["Cl", "4f", 0.0177, 0.5005, 0.2605]], "relaxed_in": "r²SCAN+rVV10", "starting_structure": "a calculated one, made by putting other elements into a structure from the Materials Project or the Crystallography Open Database and relaxing it with the learned potential PET-OMat"}, "values": {"sites": {"Rb1": {"Vzz_1e21_V_per_m2": -2.9, "asymmetry": 0.93, "isotope": "87Rb", "quadrupole_coupling_size_MHz": 9.36, "highest_NQR_line_MHz": 5.32}, "Rb2": {"Vzz_1e21_V_per_m2": -2.38, "asymmetry": 0.92, "isotope": "87Rb", "quadrupole_coupling_size_MHz": 7.7, "highest_NQR_line_MHz": 4.36}, "Hg": {"Vzz_1e21_V_per_m2": -19.4, "asymmetry": 0.71, "Vzz_axis": "along c", "isotope": "201Hg", "quadrupole_coupling_size_MHz": 181, "highest_NQR_line_MHz": 97.9}, "I1": {"Vzz_1e21_V_per_m2": 58.1, "asymmetry": 0.04, "isotope": "127I", "quadrupole_coupling_size_MHz": 967, "highest_NQR_line_MHz": 290}, "I2": {"Vzz_1e21_V_per_m2": 58.7, "asymmetry": 0.03, "isotope": "127I", "quadrupole_coupling_size_MHz": 976, "highest_NQR_line_MHz": 293}, "Cl": {"Vzz_1e21_V_per_m2": 8.27, "asymmetry": 0.11, "isotope": "35Cl", "quadrupole_coupling_size_MHz": 16.3, "highest_NQR_line_MHz": 8.19}}}, "ground_state": {"method": "r²SCAN+rVV10", "program": "dft", "energy_above_hull_meV_per_atom": 0, "magnetic_order": "none"}, "notes_on_the_results": {"notes": ["Where the asymmetry is near 1, Vzz's sign and axis say little."]}, "run_times": {"this_property": ["r²SCAN+rVV10 single point with electric field gradients (14 atoms, 90 k-points): 29 s on 4 vCPUs (Intel Xeon)."]}}